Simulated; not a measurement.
{"formula": "Y7Co2Se2", "space_group": "Imm2", "property": "relaxed structure and formation energy", "method": {"name": "r²SCAN", "program": "dft", "known_error": "On magnetic metals in our tests, it missed measured formation enthalpies by 0.08 eV per atom and volumes by 2% on average. Its competing phases and elements may have used any of our builds. Put on one zero, their energies agreed within 0.13 meV per atom in nine of ten, but about one magnetic run in fifty ended in another state."}, "notes": ["A learned potential took the relaxation's first steps, and DFT finished it. No distortion of lower symmetry was looked for, except any that an order of spins or orbitals brings, so the crystal may be unstable against one.", "The hull is built from a list of measured and predicted phases of these elements, in the same method. Most of those were relaxed by a learned potential and then loosely by DFT, which in a few left the potential's cell as it was.", "In our tests the cohesive energies of 22 transition metals missed by 0.4 eV per atom on average, and a compound carries its elements' errors in proportion.", "The states at the Fermi level are averaged over about 0.1 eV.", "A label such as Y1 counts that element's sites, in the structure's order.", "The formation energy is relative to hcp Y (ferromagnetic in r²SCAN, unlike the real metal; the moments lower that metal by about 40 meV per Y atom), ferromagnetic fcc Co (lower in r²SCAN than its usual form) and trigonal Se.", "Our list of phases has no other structure of this formula, so none was compared.", "r²SCAN can give a metal moments that are too large, or that the real one lacks, and can choose the wrong order."], "values": {"formation_energy_eV_per_atom": -0.764, "energy_above_hull_meV_per_atom": 32, "cohesive_energy_eV_per_atom": 4.71, "band_gap_eV": 0.0, "states_at_fermi_level_per_eV_per_atom": 0.58, "unenhanced_sommerfeld_coefficient_mJ_per_K2_per_mol_of_atoms": 1.37, "density_g_per_cm3": 5.44, "volume_Å3_per_atom": 24.91, "magnetic_order": "antiferromagnetic", "kind_of_order_is_decided_in_this_method": true, "net_moment_μB_per_formula_unit": 0.0, "dimensions_of_bonding": 3, "is_polar": true, "nearest_neighbours_Å": {"Y–Co": 2.83, "Y–Se": 2.98}, "neighbours": {"Y1": "3 Se (2 at 3.00 and 1 at 3.26 Å) and 10 Y (4 at 3.61, 4 at 3.66 and 2 at 3.79 Å)", "Y2": "2 Co at 2.83 Å, 3 Se (1 at 3.01 and 2 at 3.04 Å) and 3 Y (2 at 3.48 and 1 at 3.52 Å)", "Y3": "3 Co (2 at 2.84 and 1 at 2.94 Å), 1 Se at 3.18 Å and 8 Y at 3.44 to 3.61 Å", "Y4": "2 Co at 2.86 Å, 2 Se at 2.98 Å and 5 Y (1 at 3.44, 2 at 3.58 and 2 at 3.66 Å)", "Co": "7 Y at 2.83 to 2.94 Å", "Se1": "7 Y (4 at 2.98, 2 at 3.01 and 1 at 3.26 Å)", "Se2": "8 Y (2 at 3.00, 4 at 3.04 and 2 at 3.18 Å)"}, "shortest_distances_of_other_pairs_Å": {"Co–Co": 3.79}, "lowest_mixture_of_other_formulas": [{"formula": "Y6CoSe5", "space_group": "C2/m", "share_of_atoms": 0.436, "formation_energy_eV_per_atom": -1.747, "structure_is_from": "Alexandria"}, {"formula": "YCo", "space_group": "R-3m", "share_of_atoms": 0.291, "formation_energy_eV_per_atom": -0.116, "structure_is_from": "the Materials Project"}, {"formula": "Y", "share_of_atoms": 0.273}], "energy_above_that_mixture_meV_per_atom": 32}, "structure": {"cell": {"a": 3.786, "b": 15.473, "c": 9.356}, "sites": [["Y", "2a", 0, 0, 0], ["Y", "4d", 0, 0.1226, 0.4017], ["Y", "4d", 0, 0.3126, 0.609], ["Y", "4d", 0, 0.3641, 0.2515], ["Co", "4d", 0, 0.2415, 0.9007], ["Se", "2a", 0, 0, 0.6514], ["Se", "2b", 0, 0.5, 0.7481]], "relaxed_in": "r²SCAN", "before_relaxation": {"source": "a guess, made by putting other elements into a known structure and scaling its cell", "space_group": "Imm2", "cell": {"a": 3.799, "b": 15.123, "c": 9.328}, "sites": [["Y", "2a", 0, 0, 0], ["Y", "4d", 0, 0.1229, 0.4073], ["Y", "4d", 0, 0.3147, 0.6119], ["Y", "4d", 0, 0.3618, 0.2559], ["Co", "4d", 0, 0.2397, 0.9156], ["Se", "2a", 0, 0, 0.6572], ["Se", "2b", 0, 0.5, 0.7521]]}}, "notes_on_the_results": {"notes": ["Through its 1 to 3 Se, each Y shares a face with 0 to 1 Y, edges with 0 to 2 Y, and corners with 7 to 16 Y (Y–Se–Y 68 to 143°). That count leaves out Co."]}, "run_times": {"relaxation_and_ground_state": ["The learned potential PET-OMat, first guess at the structure, which DFT may not use (11 atoms): 14 s on 4 vCPUs (AMD EPYC).", "r²SCAN single point, 2 runs (11 atoms): 26 s (192 k-points, light settings) and 39 s (40 k-points, spin-polarised) on 4 vCPUs (AMD EPYC).", "r²SCAN single point, 11 runs (spin-polarised): from 21 s (11 atoms, 192 k-points, light settings) to 2.2 min (22 atoms, 144 k-points, light settings) on 16 vCPUs (AMD EPYC), summing to 13 min.", "r²SCAN relaxation, 2 runs (11 atoms, spin-polarised): 72 s (160 k-points, 6 steps) and 72 s (144 k-points, 5 steps) on 16 vCPUs (AMD EPYC).", "r²SCAN single point with band energies (11 atoms, 320 k-points, bands at 256 k-points, spin-polarised): 1.8 min on 16 vCPUs (AMD EPYC).", "Together these used 4.6 vCPU-hours."]}}